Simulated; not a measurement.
{"formula": "Li4(OH)3Br", "space_group": "P2_1/m", "property": "Seebeck coefficient against doping and temperature", "of": {"carriers": "holes"}, "method": {"name": "Boltzmann equation at a constant relaxation time, on HSE06's bands with spin–orbit coupling", "program": "The DFT code and BoltzTraP2 26.3.1", "known_error": "In our only tests with gaps over 1 eV in r²SCAN, on three oxides and TiCoSb, whose gaps reach 2.2 eV, it fell short of all 14 measured coefficients, typically by a third. Our tests had bands that were fitted to HSE06's levels at fewer k-points."}, "notes": ["Each mass is that of one parabolic band with as many holes and the same conductivity or Seebeck coefficient.", "The values without an axis are for grains of all orientations side by side. In so low a symmetry the axes are the conductivity's principal ones, which are found anew at each doping and temperature.", "While one sign of carrier conducts, the coefficient depends on how the relaxation time changes with energy, and not on its length. The second set of values has scattering in proportion to the density of states, which in doped crystals missed measurements by more, nearly always falling short, and sometimes had the wrong sign.", "Doping only moves the Fermi level in the static crystal's bands, which is crude at 10²¹ per cm³. Phonon drag and polarons are left out, and whether the crystal can be so doped or so heated isn't calculated.", "The remaining notes are on the crystal's structure and ground state.", "The gap in r²SCAN is typically 20 to 30% too narrow, by our tests."], "caution": "Some of these results are doubtful; see the notes after them.", "values": {"net_doping_per_cm3": [1e+18, 1e+19, 1e+20, 1e+21], "seebeck_coefficient_microvolt_per_K": {"300 K": [696, 498, 305, 138], "600 K": [798, 600, 402, 210], "900 K": [846, 647, 449, 253]}, "seebeck_coefficient_with_scattering_by_density_of_states_microvolt_per_K": {"300 K": [606, 408, 214, 46], "600 K": [726, 527, 330, 142], "900 K": [791, 593, 395, 202]}, "seebeck_coefficient_by_axis_microvolt_per_K": {"best conducting": {"300 K": [679, 508, 315, 147], "600 K": [799, 600, 402, 208], "900 K": [839, 641, 442, 245]}, "second": {"300 K": [706, 482, 288, 120], "600 K": [784, 586, 388, 196], "900 K": [833, 635, 437, 241]}, "third": {"300 K": [720, 522, 328, 161], "600 K": [835, 637, 439, 248], "900 K": [889, 690, 492, 297]}}, "conductivity_over_relaxation_time_1e18_per_ohm_m_s": {"300 K": [0.0043, 0.043, 0.41, 3.0], "600 K": [0.002, 0.02, 0.2, 1.7], "900 K": [0.0013, 0.013, 0.13, 1.2]}, "conductivity_over_relaxation_time_by_axis_1e18_per_ohm_m_s": {"best conducting": {"300 K": [0.0058, 0.058, 0.55, 4.3], "600 K": [0.0028, 0.028, 0.28, 2.5], "900 K": [0.0018, 0.018, 0.18, 1.7]}, "second": {"300 K": [0.0058, 0.058, 0.54, 3.7], "600 K": [0.0024, 0.024, 0.23, 2.0], "900 K": [0.0015, 0.015, 0.14, 1.3]}, "third": {"300 K": [0.0014, 0.014, 0.14, 1.1], "600 K": [0.00086, 0.0085, 0.085, 0.78], "900 K": [0.00068, 0.0068, 0.067, 0.65]}}, "fermi_level_below_the_valence_band_top_eV": {"300 K": [-0.15, -0.09, -0.03, 0.04], "600 K": [-0.38, -0.26, -0.14, -0.01], "900 K": [-0.63, -0.45, -0.27, -0.08]}, "conductivity_mass_in_electron_masses": {"300 K": [6.5, 6.5, 6.8, 9.3], "600 K": [14, 14, 14, 16], "900 K": [21, 21, 22, 23]}, "seebeck_mass_in_electron_masses": {"300 K": [4.8, 4.8, 4.9, 5.4], "600 K": [5.3, 5.3, 5.3, 5.2], "900 K": [5.1, 5.1, 5.1, 5.0]}, "highest_power_factor_over_relaxation_time_1e10_W_per_m_K2_s": {"300 K": 6.0, "600 K": 7.7, "900 K": 7.8}, "doping_at_that_power_factor_per_cm3": {"300 K": 7e+20, "600 K": 1e+21, "900 K": 1e+21}, "seebeck_coefficient_at_that_power_factor_microvolt_per_K": {"300 K": 165, "600 K": 210, "900 K": 253}, "gap_of_these_bands_eV": 6.11}, "structure": {"cell": {"a": 5.385, "b": 7.536, "c": 6.489, "beta": 93.14}, "sites": [["Li", "2e", 0.0732, 0.25, 0.4226], ["Li", "2e", 0.4007, 0.25, 0.19], ["Li", "4f", 0.3503, 0.5216, 0.6339], ["O", "2e", 0.7543, 0.25, 0.2669], ["O", "4f", 0.2896, 0.0552, 0.3539], ["H", "2e", 0.8351, 0.25, 0.1378], ["H", "4f", 0.1948, 0.5301, 0.272], ["Br", "2e", 0.1704, 0.25, 0.8339]], "relaxed_in": "r²SCAN", "starting_structure": "a measured one from the Crystallography Open Database"}, "ground_state": {"method": "r²SCAN", "program": "dft", "energy_above_hull_meV_per_atom": 0, "magnetic_order": "none"}, "notes_on_the_results": {"notes": ["The holes are so heavy that they may hop rather than move in bands, which the calculation assumes.", "HSE06's levels were calculated at every k-point. A rough fit to them, from r²SCAN's bands, served only to choose the first of those k-points.", "The bands have a gap of 6.11 eV, against a gap of 5.19 eV in r²SCAN with spin–orbit coupling.", "Within 0.3 eV of their top, the valence bands have maxima at Γ (one valley), at the zone-boundary point k = (0, 0.5, 0) (one valley, 0.12 eV lower), at Γ (one valley, shared by 2 bands, 0.12 eV lower), at the zone-boundary point k = (0, 0, 0.5) (one valley, 0.14 eV lower) and further off at other points. Here k is in the reciprocal axes of the conventional cell. Valleys with a barrier of under 15 meV between them count as one. Where two bands cross, the interpolation can make the crossing look like a valley.", "The sums count the calculated bands' states within 1.2 eV of the band edges, with BoltzTraP2's limit on the Fermi function's argument (fd._FD_XMAX) set to 60. For the second set, our script finds the mean squared velocity at each energy in bins of 0.005 meV, on up to eight randomly shifted k-meshes.", "BoltzTraP2 interpolated the bands from 134 k-points that symmetry leaves distinct, and misses further points near the edges by about 1 meV. As a check, the sums were repeated with those further points in the interpolation, with other random shifts. That changes the given tables of Seebeck coefficients and conductivities by 6% or less, with a coefficient's size taken as at least 86 μV/K and at most 500.", "The highest power factor is sought among the dopings of 10¹⁷ to 10²¹ per cm³ that give the coefficient the carriers' own sign, and leave the Fermi level within 0.5 eV of the gap. At 600 and 900 K it is still rising at one of those limits."]}, "run_times": {"this_property": ["r²SCAN+SOC single point with band energies, 5 runs (22 atoms, 36 k-points): from 6 s (bands at 4 k-points) to 15 s (bands at 41 k-points) on 16 vCPUs (AMD EPYC), summing to 56 s.", "Gaussian-process model of a hybrid's correction to the bands, 4 runs: 1 to 3 s each on 4 vCPUs (AMD EPYC), summing to 8 s.", "HSE06+SOC single point with band energies, 3 runs (22 atoms, 20 k-points, light settings): from 67 s (bands at 17 k-points) to 91 s (bands at 22 k-points) on 16 vCPUs (AMD EPYC), summing to 3.8 min.", "HSE06+SOC single point with band energies (22 atoms, 20 k-points, bands at 158 k-points, light settings): 27 min on 16 vCPUs (Intel Xeon).", "BoltzTraP2, band interpolation and Boltzmann transport, 2 runs (22 atoms, 14 bands): 31 s (158 irreducible k-points) and 32 s (134 irreducible k-points) on 4 vCPUs (Intel Xeon).", "BoltzTraP2, band interpolation and search for valleys (22 atoms, 14 bands, 134 irreducible k-points): 3 s on 4 vCPUs (Intel Xeon).", "Together these used 8.6 vCPU-hours."]}}